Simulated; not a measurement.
{"formula": "Cd2TeSe", "space_group": "I-42d", "property": "dielectric response", "method": {"name": "r²SCAN perturbation theory for the field, and r²SCAN+rVV10 finite displacements for the vibrations, at 0 K", "program": "dft", "known_error": "In our tests against measurements, in r²SCAN, electronic permittivities of main-group and closed-shell compounds were typically 4% too high (65 crystals), and static ones under 20 were 4% off (85, mostly measured at room temperature)."}, "notes": ["In our tests on crystals that have gaps under 1.5 eV and no Pb or Bi, the electronic permittivity was up to 40% off.", "The indices and the reflectance, at normal incidence, hold well below the gap and above the vibrations, and the polarisability is by Clausius and Mossotti's relation. A single permittivity is a mean over directions, and the single index and the reflectance follow from the mean electronic permittivity. The principal indices are listed lowest first, and the birefringence is their spread.", "Tensors have x along a and y in the plane of a and b, and a Born tensor is that of the atom at its site's listed position, with a row for each direction of the field.", "The listed frequencies are harmonic, at Γ and transverse, with each degenerate set given once. Stability away from Γ wasn't calculated.", "The static permittivity is for a cell that keeps its shape, so it leaves out any part from a piezoelectric strain.", "The values leave out spin–orbit coupling.", "The remaining notes are on the crystal's structure and ground state.", "Without spin–orbit coupling, a narrow gap in r²SCAN+rVV10 of a compound of Sb, Te, Hg or Tl can be too wide as well as too narrow.", "With spin–orbit coupling a gap in r²SCAN+rVV10 is usually too narrow, so it needn't be nearer the real one than the gap without."], "caution": "Some of these results are doubtful; see the notes after them.", "values": {"static_permittivity": 10.3, "electronic_permittivity": 7.08, "ionic_permittivity": 3.25, "refractive_index": 2.66, "principal_refractive_indices": [2.657, 2.657, 2.666], "birefringence": 0.009, "reflectance_below_the_gap": 0.206, "electronic_polarisability_Å3_per_formula_unit": 20.0, "static_permittivity_tensor": [[10.3, 0, 0], [0, 10.3, 0], [0, 0, 10.3]], "electronic_permittivity_tensor": [[7.06, 0, 0], [0, 7.06, 0], [0, 0, 7.11]], "born_charges_e": [{"site": "Cd", "mean": 2.25, "tensor": [[2.25, 0, 0], [0, 2.24, -0.04], [0, 0.01, 2.24]]}, {"site": "Te", "mean": -2.05, "tensor": [[-2.08, 0.06, 0], [-0.06, -2.08, 0], [0, 0, -1.99]]}, {"site": "Se", "mean": -2.44, "tensor": [[-2.41, -0.08, 0], [0.08, -2.41, 0], [0, 0, -2.49]]}], "infrared_active_frequencies_cm-1": [36, 46, 54, 137, 143, 149, 167, 178, 184], "permittivity_that_each_adds": [0.0, 0.01, 0.01, 0.47, 0.71, 0.89, 0.63, 0.36, 0.16], "other_optical_frequencies_cm-1": [54, 122, 124, 137, 143, 177], "highest_polar_longitudinal_frequency_cm-1": 197}, "measured": ["Measured on CdSe0.5Te0.5 (alloy, wurtzite, P63mc): zone-centre LO phonon 157 cm⁻¹ (single crystal, 300 K, CdTe-like mode, average of A1 and E1, far-infrared reflectivity).", "Measured on CdSe0.5Te0.5 (alloy, wurtzite, P63mc): zone-centre LO phonon 194 cm⁻¹ (single crystal, 300 K, CdSe-like mode, average of A1 and E1, far-infrared reflectivity)."], "structure": {"cell": {"a": 6.308, "c": 12.609}, "sites": [["Cd", "8d", 0.2721, 0.25, 0.125], ["Te", "4a", 0, 0, 0], ["Se", "4b", 0, 0, 0.5]], "relaxed_in": "r²SCAN+rVV10", "starting_structure": "a calculated one from the Alexandria database"}, "ground_state": {"method": "r²SCAN+rVV10", "program": "dft", "energy_above_hull_meV_per_atom": 7, "magnetic_order": "none"}, "notes_on_the_results": {"notes": ["The least direct gap is only 1.04 eV in r²SCAN, whose gaps are usually too narrow, so the electronic permittivity and the figures that follow from it may be too large. In our tests r²SCAN's ε∞ was 7% above measurement in GaAs, but 29% in Cu₂O, whose band edge has d states.", "Of the 3.25 that the ions add to the mean permittivity, 0.89 comes from the vibration at 149 cm⁻¹ (kinetic energy 55% Te and 38% Cd), 0.71 from that at 143 cm⁻¹ (50% Te and 49% Cd) and 0.63 from that at 167 cm⁻¹ (68% Se and 25% Cd). The lowest vibration that adds 0.1 or more is at 137 cm⁻¹ (69% Te, 20% Cd and 11% Se), and adds 0.47. The polar vibrations' mean frequency, weighted by what each adds and taken over inverse squares, is 152 cm⁻¹. That leaves out those under 137 cm⁻¹, which together add only 0.02.", "The lowest optical vibration's kinetic energy is 65% Cd and 26% Te, and the highest one's 70% Se and 27% Cd."]}, "run_times": {"this_property": ["r²SCAN+rVV10 finite-difference Γ-point phonons with their ground state (8 atoms, 5×5×5 k-mesh): 56 s on 16 vCPUs (AMD EPYC).", "r²SCAN DFPT permittivity and Born charges with their ground state (8 atoms, 5×5×5 k-mesh, 7×7×7 k-mesh for the density and further k-points of its own for the field's response): 1.8 min on 16 vCPUs (AMD EPYC).", "Together these used 44 vCPU-minutes."]}}